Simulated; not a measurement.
{"formula": "CrB2", "space_group": "P6/mmm", "property": "relaxed structure and ground state", "method": {"name": "HSEsol", "program": "dft", "in_general": "The crystal is relaxed with density functional theory in a plane-wave PAW code, using HSEsol, a hybrid of PBEsol with a quarter of exact exchange at short range, with spin. DFT starts from a learned potential's guess (PET-MAD or PET-OMat) where that lies near the starting structure, and from the starting structure too where the guess goes far. A few collinear magnetic orders are tried wherever a moment survives, and the relaxation keeps the starting symmetry unless such an order lowers it. All this is at 0 K, for perfectly ordered crystals, without zero-point energy, spin–orbit coupling, a Hubbard U or long-range dispersion forces. Here r²SCAN relaxes each crystal first and searches its magnetic orders. HSEsol then relaxes it again on a coarser k-mesh, and its energy is corrected to the usual mesh by the change that r²SCAN shows between the two. In HSE06, where we tested it, that leaves an error of about 2 meV per atom in an insulator, and up to 20 in a metal. Where both functionals give a crystal no moments and a gap of over 0.15 eV, and r²SCAN shows that the coarser mesh displaces its structure, that is corrected in the same way.", "caveats": ["In a magnetic alloy or element, HSEsol has several states of the d orbitals, and one of lower symmetry may lie below this one. In our tests in HSE06 one did in four of eight such metals, by 0.04 to 0.21 eV per atom. Opposed spins can themselves lower the symmetry and reach such a state, so the difference between the two orders may be off by as much.", "HSEsol keeps HSE06's screening length, which HSE06's authors chose partly by its agreement with 13 solids' measured band gaps."]}, "notes": ["In a magnetic alloy or element, HSEsol has several states of the d orbitals, and one of lower symmetry may lie below this one. In our tests in HSE06 one did in four of eight such metals, by 0.04 to 0.21 eV per atom. Opposed spins can themselves lower the symmetry and reach such a state, so the difference between the two orders may be off by as much.", "HSEsol began from r²SCAN's result, and ran on a coarser k-mesh. Its energy is corrected to the usual mesh by the change that r²SCAN shows between the two, which in a metal leaves it uncertain by 5 to 20 meV per atom."], "values": {"volume_Å3_per_atom": 7.75, "density_g_per_cm3": 5.26, "formation_energy_eV_per_atom": -0.31, "band_gap_eV": 0.0, "magnetic_order": "ferromagnetic", "net_spin_moment_μB_per_formula_unit": 2.25, "largest_atomic_spin_moment_μB": 2.27}, "structure": {"cell": {"a": 2.969, "c": 3.046}, "sites": [["Cr", "1a", 0, 0, 0], ["B", "2d", "1/3", "2/3", 0.5]], "relaxed_in": "HSEsol", "starting_structure": "a measured one from the Crystallography Open Database", "before_relaxation": {"space_group": "P6/mmm", "cell": {"a": 2.97, "c": 3.07}, "sites": [["Cr", "1a", 0, 0, 0], ["B", "2d", "1/3", "2/3", 0.5]]}}, "measured": ["Measured at an unlisted temperature: a = 2.970 Å and c = 3.070 Å (Post et al., Acta Metallurgica, 1954; COD 1510641). The relaxed volume is 0.8% smaller."], "notes_on_the_results": {"notes": ["Relaxed CrB₂: space group P6/mmm, 3 atoms in the primitive cell, 7.75 Å³ per atom, 5.26 g/cm³", "Neighbours: Cr has 12 B at 2.29 Å and 8 Cr (6 at 2.97 and 2 at 3.05 Å). B has 3 B at 1.71 Å and 6 Cr at 2.29 Å.", "Formation energy: −0.310 eV per atom, from antiferromagnetic bcc Cr (space group Im-3m) and α-rhombohedral B (space group R-3m).", "Magnetism: ferromagnetic, with a net moment of 2.25 μB per formula unit (μ₀M = 1.127 T). The moments within atomic spheres, whose radii are about 0.4 of each atom's shortest bond and so grow with it, are Cr 2.27, B −0.06 μB. r²SCAN searched the magnetic orders from 13 collinear starts, and its best with opposed spins was then relaxed in HSEsol too. In HSEsol that lies 22 meV per Cr above parallel spins, give or take 60 on these k-meshes, which is too little to rank them. In r²SCAN itself, the best order with opposed spins lies 28 meV per Cr below parallel spins.", "r²SCAN had relaxed the crystal to 7.82 Å³ per atom.", "Band gap (HSEsol): none, so it is a metal."]}, "run_times": {"this_calculation": ["r²SCAN single point, 23 runs: from 2 s (3 atoms, 8×8×8 k-mesh, spin-polarised) to 44 s (6 atoms, 1,848 k-points, spin-polarised) on 4 vCPUs, summing to 5.3 min.", "r²SCAN relaxation, 2 runs (spin-polarised): 26 s (3 atoms, 1,911 k-points, 8 steps) and 82 s (6 atoms, 882 k-points, 5 steps) on 4 vCPUs (Intel Xeon).", "r²SCAN relaxation, 3 runs (spin-polarised): from 18 s (6 atoms, 800 k-points, 5 steps) to 27 s (3 atoms, 22×22×22 k-mesh, 5 steps) on 16 vCPUs, summing to 67 s.", "HSEsol single point, 6 runs (spin-polarised): from 32 s (3 atoms, 1,080 k-points) to 3.4 min (6 atoms, 540 k-points) on 16 vCPUs (AMD EPYC), summing to 9.8 min.", "HSEsol relaxation, 2 runs (spin-polarised, 5 steps): 2.1 min (3 atoms, 1,080 k-points) and 12 min (6 atoms, 540 k-points) on 16 vCPUs (AMD EPYC).", "Together these used 7.3 vCPU-hours."]}}